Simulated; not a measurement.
{"material": "amorphous Ge₁₃Sb₉Te₇₈", "nominal_atomic_percent": {"Ge": 13.0, "Sb": 9.0, "Te": 78.0}, "how_its_cells_were_made": "A learned potential (a NEP) cooled 6 melts of about 100 atoms (starting temperature 1200 K) at 0.7 K/ps, under 0.3 GPa, and another, PET-MAD, annealed them. VASP, in r²SCAN+rVV10 without spin, then relaxed each glass's atoms and volume at 0 K. The melts were cooled under a load, which was chosen to bring six trial glasses near their measured densities. So fast a quench leaves more disorder than a real glass has, and the composition may really crystallise or unmix.", "cell": "Number 6 of 6. One cell's values scatter about the glass's.", "atoms_in_the_cell": {"Ge": 13, "Sb": 10, "Te": 80}, "structure": {"method": "A learned potential's quench, last relaxed in r²SCAN+rVV10 by our DFT code.", "cubic_cell_side_angstrom": 15.425, "positions_angstrom": {"Ge": [[12.2, 1.49, 7.3], [12.7, 2.31, 0.72], [13.83, 4.56, 7.9], [10.56, 12.34, 0.87], [11.33, 7.12, 7.6], [13.2, 6.57, 0.63], [3.44, 8.47, 14.01], [12.84, 5.2, 11.59], [7.59, 7.81, 6.11], [13.05, 11.92, 9.13], [11.33, 8.57, 13.56], [12.15, 2.4, 5.0], [8.15, 10.62, 3.33]], "Sb": [[3.54, 6.53, 7.92], [15.37, 1.21, 12.16], [1.95, 14.36, 14.98], [3.99, 13.09, 2.72], [6.52, 3.79, 6.04], [2.44, 2.93, 6.56], [5.55, 2.49, 13.53], [9.36, 4.24, 14.52], [5.14, 11.29, 6.44], [6.78, 0.72, 10.14]], "Te": [[10.02, 10.71, 12.9], [13.67, 13.39, 11.22], [3.11, 0.61, 9.48], [9.09, 12.81, 4.38], [1.31, 6.35, 10.0], [13.05, 13.29, 6.86], [1.31, 14.04, 2.27], [9.75, 1.24, 2.16], [6.38, 11.36, 12.32], [1.17, 12.27, 10.0], [8.09, 13.74, 9.52], [7.57, 4.09, 11.99], [12.45, 12.03, 14.5], [12.93, 0.81, 3.16], [9.17, 14.36, 15.41], [13.71, 9.03, 12.62], [12.97, 2.99, 13.11], [9.25, 8.32, 4.07], [8.58, 10.61, 0.73], [14.75, 15.25, 14.53], [1.36, 3.53, 2.89], [0.29, 3.04, 8.9], [5.62, 10.28, 3.8], [14.33, 6.98, 8.72], [11.52, 4.69, 1.43], [7.89, 9.19, 11.59], [15.16, 3.62, 0.6], [11.05, 14.58, 11.42], [6.38, 15.37, 12.84], [5.33, 15.25, 1.42], [7.63, 2.61, 0.84], [11.64, 6.3, 5.01], [3.93, 15.17, 5.51], [10.88, 10.54, 9.48], [8.03, 1.18, 6.09], [6.28, 14.47, 7.06], [13.51, 8.69, 4.4], [0.49, 1.66, 4.81], [14.91, 7.05, 2.64], [11.56, 12.32, 3.27], [9.14, 2.15, 10.78], [2.23, 13.82, 7.76], [5.13, 3.91, 8.44], [1.89, 5.56, 5.75], [7.95, 6.62, 15.13], [4.51, 2.36, 4.39], [2.85, 9.55, 7.18], [3.26, 6.56, 2.33], [2.18, 9.42, 4.4], [0.48, 9.49, 0.49], [13.84, 4.46, 5.19], [7.25, 6.33, 2.35], [14.4, 6.51, 13.48], [7.22, 9.89, 7.65], [4.74, 12.1, 0.14], [10.69, 14.8, 7.02], [15.07, 10.43, 8.43], [15.4, 10.95, 4.29], [3.62, 3.03, 11.42], [5.35, 6.74, 5.35], [3.33, 10.15, 10.3], [8.77, 6.2, 7.76], [14.58, 0.55, 7.91], [9.75, 3.2, 4.35], [3.3, 1.4, 0.14], [11.51, 8.53, 0.73], [1.6, 3.16, 13.48], [2.32, 14.7, 11.74], [11.04, 9.67, 6.83], [2.02, 6.62, 15.31], [4.22, 6.64, 12.32], [14.53, 11.9, 0.93], [5.5, 12.34, 9.91], [5.2, 9.37, 0.26], [5.12, 4.51, 1.87], [11.55, 3.59, 8.74], [1.64, 10.21, 13.35], [5.44, 7.99, 10.21], [11.04, 0.4, 13.91], [10.45, 6.45, 12.31]]}}, "density": {"method": "The volume that VASP's r²SCAN+rVV10 gave after the learned potential's quench.", "known_error": "It was about 4% under the measured density in 32 chalcogenide glasses and films.", "g_per_cm3": 5.6}, "thermal_conductivity": {"method": "Calculated by the harmonic theory of Allen and Feldman, in r²SCAN+rVV10 without spin, by our plane-wave PAW DFT code. That relaxed the cell's atoms again at its volume, to 0.003 eV/Å, and found its force constants by perturbation theory, at 300 eV and Γ. They were interpolated to 4×4×4 wavevectors. The long-ranged forces of the Born charges are left out in this cell, where the filled and empty levels at that k-point, which may be a defect's, lie within 0.5 eV, and the levels there are smeared by 0.05 eV. A mode's diffusivity sums its couplings to the others by the heat flux, and we gave that sum's delta function a Gaussian's standard deviation of 0.25 meV, which is four spacings of the lower half of the modes. The modes have Bose–Einstein statistics, and the structure is frozen at every temperature. Anharmonicity, the long free paths of sound waves, any electrons' heat and a film's interfaces are left out.", "known_error": "It usually reads low, and it failed its check on changes. For about 35 chalcogenide glasses and films at room temperature, it gave a median of about 0.75 of the measured value, and 0.6 to 1.15 for eight in ten. Most bulk selenides read about 0.7, as did Ge₂Sb₂Te₅, the best-measured film, while one laboratory's films and two Te-rich glasses mostly read high. It followed the changes among bulk Ge–Ga–Se glasses, but among like tellurides it did worse than assuming none. Other temperatures are unchecked, and many such glasses soften or crystallise below 600 K.", "at_300_k_w_per_m_k": 0.131, "along_x_y_and_z_at_300_k_w_per_m_k": [0.149, 0.126, 0.117], "by_temperature_w_per_m_k": {"100 K": 0.124, "150 K": 0.128, "200 K": 0.13, "250 K": 0.13, "300 K": 0.131, "400 K": 0.131, "500 K": 0.131, "600 K": 0.131}}, "run_times": ["r²SCAN+rVV10 relaxation, perturbation theory and Allen–Feldman sums in our DFT code (103 atoms): 3,767 s on 16 vCPUs (AMD EPYC)."]}